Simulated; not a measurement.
{"formula": "MnSbSe2Br", "space_group": "Pnma", "property": "infrared spectrum", "method": {"name": "r²SCAN+rVV10, from the harmonic vibrations at Γ and the Born charges, with those charges from Berry phases, and with the electronic permittivity in PBEsol+U (U = 3.9 eV on Mn)", "program": "dft", "known_error": "In our tests of r²SCAN on 200 measured infrared and Raman lines of 41 crystals, half of the frequencies were within 1.6% and nine in ten within 7%, soft ones worst, but no intensity was compared with a measurement; none of those tests was on a magnet."}, "notes": ["By symmetry, the optical modes are 10Ag + 5B1g + 10B2g + 5B3g, seen in Raman spectra alone; 9B1u + 4B2u + 9B3u, seen in infrared spectra alone; and 5Au, seen in neither.", "Only a few kinds of bond are examined in naming a mode's motion, so it may also stretch others.", "The magnetic order has less symmetry than the atoms, and the modes are averaged over its domains, so any splitting that it causes is left out.", "The lines are at their harmonic, transverse frequencies. Stability away from Γ wasn't calculated. Intensities are areas, averaged over directions and for a mole of the formula as it's written. A relative one has the largest as 100, and is null where symmetry forbids the line. Brackets give the direction of the field that is absorbed. Only the main shares of the kinetic energy are given.", "The values leave out spin–orbit coupling.", "The remaining notes are on the crystal's structure and ground state.", "Without a U, the gap in r²SCAN+rVV10 of a compound with moments on an open d shell can be several times too narrow.", "r²SCAN+rVV10 can choose the wrong magnetic order, or give one to a crystal that really has none."], "caution": "Some of these results are doubtful; see the notes after them.", "values": {"infrared_active_lines": 22, "strongest_line_cm-1": 133, "its_intensity_km_per_mol": 394, "total_intensity_km_per_mol": 1572, "highest_polar_longitudinal_frequency_cm-1": 231, "lines": [{"frequency_cm-1": 38, "symmetry": "Au", "relative_intensity": null, "raman_active": false, "kinetic_energy": "Sb 61%, Se 27%"}, {"frequency_cm-1": 41, "symmetry": "B3u (∥ a)", "relative_intensity": 0, "raman_active": false, "kinetic_energy": "Br 40%, Se 30%, Sb 21%"}, {"frequency_cm-1": 41, "symmetry": "Ag", "relative_intensity": null, "raman_active": true, "kinetic_energy": "Se 42%, Br 30%, Mn 20%"}, {"frequency_cm-1": 41, "symmetry": "B1g", "relative_intensity": null, "raman_active": true, "kinetic_energy": "Sb 83%, Se 17%"}, {"frequency_cm-1": 43, "symmetry": "B3g", "relative_intensity": null, "raman_active": true, "kinetic_energy": "Sb 85%"}, {"frequency_cm-1": 48, "symmetry": "B2g", "relative_intensity": null, "raman_active": true, "kinetic_energy": "Sb 58%, Se 33%"}, {"frequency_cm-1": 50, "symmetry": "B1u (∥ c)", "relative_intensity": 0, "raman_active": false, "kinetic_energy": "Sb 55%, Se 30%"}, {"frequency_cm-1": 60, "symmetry": "Au", "relative_intensity": null, "raman_active": false, "kinetic_energy": "Br 55%, Mn 32%"}, {"frequency_cm-1": 60, "symmetry": "B1g", "relative_intensity": null, "raman_active": true, "kinetic_energy": "Br 50%, Mn 45%"}, {"frequency_cm-1": 61, "symmetry": "B2u (∥ b)", "relative_intensity": 14, "raman_active": false, "kinetic_energy": "Sb 42%, Br 33%, Mn 21%"}, {"frequency_cm-1": 65, "symmetry": "B3g", "relative_intensity": null, "raman_active": true, "kinetic_energy": "Br 52%, Mn 45%"}, {"frequency_cm-1": 66, "symmetry": "Ag", "relative_intensity": null, "raman_active": true, "kinetic_energy": "Sb 34%, Mn 24%, Br 22%"}, {"frequency_cm-1": 67, "symmetry": "B1u (∥ c)", "relative_intensity": 4, "raman_active": false, "kinetic_energy": "Br 82%, Sb 15%"}, {"frequency_cm-1": 69, "symmetry": "B3u (∥ a)", "relative_intensity": 4, "raman_active": false, "kinetic_energy": "Sb 32%, Br 30%, Se 27%"}, {"frequency_cm-1": 74, "symmetry": "B2g", "relative_intensity": null, "raman_active": true, "kinetic_energy": "Br 67%, Mn 16%"}, {"frequency_cm-1": 78, "symmetry": "Ag", "relative_intensity": null, "raman_active": true, "kinetic_energy": "Sb 60%, Se 29%"}, {"frequency_cm-1": 81, "symmetry": "B2g", "relative_intensity": null, "raman_active": true, "kinetic_energy": "Br 65%, Sb 16%"}, {"frequency_cm-1": 85, "symmetry": "B3u (∥ a)", "relative_intensity": 3, "raman_active": false, "kinetic_energy": "Br 40%, Se 24%, Sb 20%"}, {"frequency_cm-1": 87, "symmetry": "B2u (∥ b)", "relative_intensity": 90, "raman_active": false, "kinetic_energy": "Se 69%, Sb 17%", "motion": "stretches Sb–Se"}, {"frequency_cm-1": 87, "symmetry": "Au", "relative_intensity": null, "raman_active": false, "kinetic_energy": "Se 80%, Sb 19%", "motion": "stretches Sb–Se"}, {"frequency_cm-1": 88, "symmetry": "Ag", "relative_intensity": null, "raman_active": true, "kinetic_energy": "Br 73%"}, {"frequency_cm-1": 93, "symmetry": "B1u (∥ c)", "relative_intensity": 5, "raman_active": false, "kinetic_energy": "Br 44%, Mn 21%, Sb 18%"}, {"frequency_cm-1": 95, "symmetry": "B2g", "relative_intensity": null, "raman_active": true, "kinetic_energy": "Sb 39%, Se 33%, Br 20%"}, {"frequency_cm-1": 99, "symmetry": "B3u (∥ a)", "relative_intensity": 7, "raman_active": false, "kinetic_energy": "Mn 34%, Br 32%, Se 21%"}, {"frequency_cm-1": 105, "symmetry": "Ag", "relative_intensity": null, "raman_active": true, "kinetic_energy": "Se 27%, Sb 27%, Br 26%"}, {"frequency_cm-1": 107, "symmetry": "B3g", "relative_intensity": null, "raman_active": true, "kinetic_energy": "Se 91%"}, {"frequency_cm-1": 110, "symmetry": "B1g", "relative_intensity": null, "raman_active": true, "kinetic_energy": "Se 90%"}, {"frequency_cm-1": 110, "symmetry": "B1u (∥ c)", "relative_intensity": 38, "raman_active": false, "kinetic_energy": "Se 78%, Mn 15%"}, {"frequency_cm-1": 121, "symmetry": "B2g", "relative_intensity": null, "raman_active": true, "kinetic_energy": "Se 89%"}, {"frequency_cm-1": 133, "symmetry": "B2u (∥ b)", "relative_intensity": 100, "raman_active": false, "kinetic_energy": "Se 47%, Mn 31%", "motion": "stretches Mn–Br and Sb–Se"}, {"frequency_cm-1": 137, "symmetry": "Ag", "relative_intensity": null, "raman_active": true, "kinetic_energy": "Se 80%", "motion": "stretches Sb–Se"}, {"frequency_cm-1": 137, "symmetry": "Au", "relative_intensity": null, "raman_active": false, "kinetic_energy": "Se 61%, Mn 17%", "motion": "stretches Sb–Se"}, {"frequency_cm-1": 141, "symmetry": "B3u (∥ a)", "relative_intensity": 0, "raman_active": false, "kinetic_energy": "Se 83%", "motion": "stretches Sb–Se"}, {"frequency_cm-1": 146, "symmetry": "B3g", "relative_intensity": null, "raman_active": true, "kinetic_energy": "Se 72%", "motion": "stretches Sb–Se"}, {"frequency_cm-1": 147, "symmetry": "B1g", "relative_intensity": null, "raman_active": true, "kinetic_energy": "Se 79%, Sb 15%", "motion": "stretches Sb–Se"}, {"frequency_cm-1": 150, "symmetry": "Au", "relative_intensity": null, "raman_active": false, "kinetic_energy": "Mn 44%, Se 29%, Br 23%", "motion": "stretches Mn–Br"}, {"frequency_cm-1": 152, "symmetry": "B1g", "relative_intensity": null, "raman_active": true, "kinetic_energy": "Mn 54%, Br 35%", "motion": "stretches Mn–Br"}, {"frequency_cm-1": 154, "symmetry": "B3g", "relative_intensity": null, "raman_active": true, "kinetic_energy": "Mn 47%, Br 30%, Se 20%", "motion": "stretches Mn–Br"}, {"frequency_cm-1": 154, "symmetry": "B1u (∥ c)", "relative_intensity": 51, "raman_active": false, "kinetic_energy": "Mn 56%, Se 22%, Br 18%", "motion": "stretches Mn–Br"}, {"frequency_cm-1": 155, "symmetry": "B2u (∥ b)", "relative_intensity": 1, "raman_active": false, "kinetic_energy": "Se 42%, Mn 31%, Br 22%", "motion": "stretches Mn–Br"}, {"frequency_cm-1": 160, "symmetry": "B3u (∥ a)", "relative_intensity": 6, "raman_active": false, "kinetic_energy": "Mn 62%, Br 32%", "motion": "stretches Mn–Br"}, {"frequency_cm-1": 167, "symmetry": "B2g", "relative_intensity": null, "raman_active": true, "kinetic_energy": "Se 79%"}, {"frequency_cm-1": 167, "symmetry": "Ag", "relative_intensity": null, "raman_active": true, "kinetic_energy": "Mn 40%, Br 39%, Se 20%", "motion": "stretches Mn–Br"}, {"frequency_cm-1": 170, "symmetry": "B1u (∥ c)", "relative_intensity": 2, "raman_active": false, "kinetic_energy": "Se 60%, Mn 24%"}, {"frequency_cm-1": 170, "symmetry": "B2g", "relative_intensity": null, "raman_active": true, "kinetic_energy": "Mn 61%, Br 21%, Se 17%"}, {"frequency_cm-1": 174, "symmetry": "B1u (∥ c)", "relative_intensity": 13, "raman_active": false, "kinetic_energy": "Se 64%, Mn 30%"}, {"frequency_cm-1": 187, "symmetry": "Ag", "relative_intensity": null, "raman_active": true, "kinetic_energy": "Se 56%, Mn 24%, Sb 19%"}, {"frequency_cm-1": 191, "symmetry": "B3u (∥ a)", "relative_intensity": 11, "raman_active": false, "kinetic_energy": "Se 58%, Sb 36%", "motion": "stretches Sb–Se"}, {"frequency_cm-1": 192, "symmetry": "B2g", "relative_intensity": null, "raman_active": true, "kinetic_energy": "Mn 55%, Se 26%, Sb 18%"}, {"frequency_cm-1": 196, "symmetry": "B1u (∥ c)", "relative_intensity": 1, "raman_active": false, "kinetic_energy": "Sb 35%, Mn 33%, Se 31%", "motion": "stretches Sb–Se"}, {"frequency_cm-1": 203, "symmetry": "B3u (∥ a)", "relative_intensity": 46, "raman_active": false, "kinetic_energy": "Se 54%, Mn 41%"}, {"frequency_cm-1": 207, "symmetry": "B2g", "relative_intensity": null, "raman_active": true, "kinetic_energy": "Se 45%, Mn 28%, Sb 19%", "motion": "stretches Sb–Se"}, {"frequency_cm-1": 210, "symmetry": "B2g", "relative_intensity": null, "raman_active": true, "kinetic_energy": "Se 61%, Sb 30%", "motion": "stretches Sb–Se"}, {"frequency_cm-1": 211, "symmetry": "Ag", "relative_intensity": null, "raman_active": true, "kinetic_energy": "Se 62%, Mn 30%"}, {"frequency_cm-1": 212, "symmetry": "Ag", "relative_intensity": null, "raman_active": true, "kinetic_energy": "Se 56%, Sb 34%", "motion": "stretches Sb–Se"}, {"frequency_cm-1": 223, "symmetry": "B1u (∥ c)", "relative_intensity": 2, "raman_active": false, "kinetic_energy": "Se 57%, Sb 35%", "motion": "stretches Sb–Se"}, {"frequency_cm-1": 226, "symmetry": "B3u (∥ a)", "relative_intensity": 1, "raman_active": false, "kinetic_energy": "Se 59%, Sb 39%", "motion": "stretches Sb–Se"}]}, "structure": {"cell": {"a": 9.896, "b": 3.964, "c": 12.817}, "sites": [["Mn", "4c", 0.0032, 0.25, 0.2359], ["Sb", "4c", 0.3124, 0.25, 0.9621], ["Se", "4c", 0.0558, 0.25, 0.6168], ["Se", "4c", 0.2463, 0.25, 0.3219], ["Br", "4c", 0.4338, 0.25, 0.6108]], "relaxed_in": "r²SCAN+rVV10", "starting_structure": "a measured one from the Crystallography Open Database"}, "ground_state": {"method": "r²SCAN+rVV10", "program": "dft", "energy_above_hull_meV_per_atom": 0, "magnetic_order": "antiferromagnetic"}, "notes_on_the_results": {"notes": ["Those differ slightly, which adds to the error of any difference between the runs, and can by itself fail a check.", "HSE06 gave no electronic permittivity. The response to a field didn't converge with the k-points of our usual mesh, and no finer one was run. So PBEsol stood in for HSE06, with a U of 3.9 eV on Mn. In our tests PBEsol+U's value was 8 to 34% above HSE06's in seven magnets, and 81% in one with a narrow gap, so it doesn't compare well with another crystal's in HSE06.", "The second strongest line, at 87 cm⁻¹, is 90% as strong as the strongest, so a small error could make them change places.", "The Born charges, as means over directions and each element's atoms, are 2.86 for Mn, 4.00 for Sb, −2.54 for Se and −1.78 for Br. A line's dipole needn't follow from the mean Born charges, since their principal values run from 2.10 to 3.59 for Mn, from 2.35 to 6.12 for Sb, from −3.79 to −1.12 for Se and from −2.23 to −1.19 for Br."]}, "run_times": {"this_property": ["r²SCAN+rVV10 finite-difference Γ-point phonons with their ground state (40 atoms, 24 k-points, spin-polarised): 23 min on 16 vCPUs (AMD EPYC).", "r²SCAN+rVV10 single point with Berry-phase polarisation, 31 runs (40 atoms, 36 k-points, spin-polarised): 30 s to 2.4 min each on 16 vCPUs (AMD EPYC), summing to 58 min.", "HSE06 single point (40 atoms, 6 k-points, spin-polarised): 2.1 min on 16 vCPUs (AMD EPYC).", "HSE06 DFPT permittivity and Born charges with their ground state (40 atoms, 6 k-points, spin-polarised): 2.5 h on 32 vCPUs (AMD EPYC).", "PBEsol+U single point, 2 runs (40 atoms, spin-polarised): 12 s (12 k-points) and 25 s (40 k-points) on 16 vCPUs.", "PBEsol+U single point with band energies, 5 runs (40 atoms, 40 k-points, spin-polarised): from 34 s (bands at 9 k-points) to 81 s (bands at 48 k-points) on 16 vCPUs (AMD EPYC), summing to 3.9 min.", "PBEsol+U DFPT permittivity and Born charges with their ground state (40 atoms, 6 k-points, spin-polarised): 14 min on 16 vCPUs (AMD EPYC).", "PBEsol+U DFPT permittivity and Born charges with their ground state (40 atoms, 24 k-points, further k-points of its own for the field's response, spin-polarised): 7.6 min on 16 vCPUs (AMD EPYC).", "Together these used 109 vCPU-hours."]}}